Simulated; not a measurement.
{"material": "amorphous Al₀.₆P₀.₄O₁.₉ on InGaP₂", "family": "amorphous insulators on silicon, germanium and other cubic channels", "design": {"channel": "InGaP2", "host": "Al", "guest": "P", "share": 0.4, "nitrogen": 0}, "what": "one cell of amorphous Al₀.₆P₀.₄O₁.₉", "formula": "Al24O76P16", "method": "Quenched from the melt with the learned potential PET-MAD, which also gave the vibrations, and relaxed with its cell in r²SCAN (our DFT code). The gap with vibrations is from one snapshot, so its difference from the gap at rest is noisy. A gap is at Γ. It passes over one filled level for every 20 anions, and up to as many empty ones that are spread over fewer than ten atoms. The optical permittivity is from r²SCAN in VASP.", "check_against_measurements": {"summary": "This method failed its check, against internal photoemission from one group on 12 channels and photoemission from seven groups on silicon. Between channels, a change in the insulator's conduction edge over the channel's valence edge was 0.68 eV off (root mean square), where 0.5 was allowed and predicting no change gives 0.70. A change of insulator was 0.69 eV off for electrons, against 0.64, and 0.87 for holes, against 0.92. Without silica, both were about twice as far off as predicting no change. Against internal photoemission, the conduction edges of insulators other than silica lay 0.5 eV too low on silicon, on average, and 0.5 eV too high on germanium. Barriers for holes were 0.7 eV too high on average, and Al₂O₃'s and HfO₂'s on silicon 0.9 to 2.3 eV too high. Nine of the alloy channels weren't compared, SiGe among them. The channel's gap, which the barrier for electrons subtracts, is unchecked, as are the density, the permittivity and the bonds.", "properties": {}}, "caveats": ["By our own rule, a cell is partly crystallised if its cations' strongest Bragg peak is over half a perfect crystal's. Glassy ones have 0.15 to 0.4 of it, and some lie between.", "The hybrid's gaps of these glasses can miss those of real films by about 2 eV either way. Silica's is 9.9 eV against a measured 8.9 (Afanas'ev and Stesmans, 2000)."], "quench_ps": 13.8, "partly_crystallised": false, "density_g_cm3": 2.147, "optical_permittivity_zz": 2.075, "gap_ev": {"r2scan": 5.248, "hse06": 6.342, "dielectric_dependent_pbe0": 9.461, "dielectric_dependent_pbe0_with_vibrations": 8.916}, "cations": {"Al": {"anions_around": 4.083, "median_bond_angstrom": 1.767}, "P": {"anions_around": 4.0, "median_bond_angstrom": 1.528}}, "largest_force_left_ev_angstrom": 0.037, "structure_from_learned_potential": {"lattice_angstrom": [[12.209, 0.0, 0.0], [0.0, 12.209, 0.0], [0.0, 0.0, 12.209]], "sites_fractional": [["Al", 0.8774, 0.2683, 0.3505], ["O", 0.1178, 0.901, 0.1858], ["O", 0.789, 0.2734, 0.8541], ["O", 0.7272, 0.5416, 0.325], ["O", 0.3205, 0.5061, 0.5205], ["O", 0.2993, 0.8975, 0.0828], ["Al", 0.6675, 0.7554, 0.7897], ["Al", 0.181, 0.438, 0.7697], ["O", 0.3079, 0.4252, 0.7121], ["P", 0.5712, 0.7958, 0.2444], ["O", 0.1523, 0.7337, 0.982], ["O", 0.282, 0.1813, 0.3673], ["P", 0.5537, 0.4198, 0.0384], ["P", 0.2403, 0.9171, 0.1908], ["O", 0.3949, 0.1826, 0.1954], ["O", 0.7462, 0.8627, 0.8182], ["O", 0.5924, 0.4625, 0.1462], ["P", 0.9764, 0.2374, 0.1286], ["O", 0.9255, 0.925, 0.6404], ["O", 0.1547, 0.8302, 0.6004], ["Al", 0.8259, 0.8023, 0.2306], ["Al", 0.0518, 0.8151, 0.931], ["O", 0.017, 0.1214, 0.1606], ["O", 0.9947, 0.2435, 0.4345], ["Al", 0.455, 0.6763, 0.6752], ["Al", 0.4264, 0.8421, 0.0383], ["O", 0.2114, 0.4908, 0.0376], ["O", 0.5132, 0.8199, 0.3536], ["O", 0.0467, 0.8876, 0.8027], ["O", 0.351, 0.1059, 0.5828], ["O", 0.1527, 0.3375, 0.8652], ["O", 0.4462, 0.3653, 0.5668], ["O", 0.4596, 0.3404, 0.0458], ["O", 0.0854, 0.4915, 0.6709], ["P", 0.4924, 0.6375, 0.9189], ["P", 0.3267, 0.4, 0.5885], ["O", 0.6552, 0.3658, 0.9839], ["O", 0.1263, 0.1218, 0.5353], ["O", 0.8839, 0.5762, 0.4505], ["Al", 0.259, 0.1789, 0.5126], ["Al", 0.1287, 0.5962, 0.9952], ["O", 0.7096, 0.5102, 0.5318], ["P", 0.3417, 0.1133, 0.2832], ["O", 0.0352, 0.1491, 0.8856], ["O", 0.4223, 0.7016, 0.9999], ["O", 0.8095, 0.1481, 0.3291], ["P", 0.511, 0.0358, 0.896], ["Al", 0.5941, 0.5403, 0.2677], ["O", 0.9233, 0.5159, 0.7905], ["O", 0.3258, 0.7213, 0.6375], ["Al", 0.0053, 0.9795, 0.1397], ["Al", 0.9971, 0.0073, 0.8669], ["P", 0.0296, 0.5681, 0.7535], ["P", 0.892, 0.6537, 0.0208], ["O", 0.0206, 0.6881, 0.7311], ["Al", 0.8901, 0.1896, 0.907], ["O", 0.5106, 0.8557, 0.1526], ["O", 0.8196, 0.3829, 0.4142], ["P", 0.8674, 0.7068, 0.4687], ["Al", 0.664, 0.6388, 0.6009], ["Al", 0.4671, 0.4925, 0.491], ["O", 0.0147, 0.9446, 0.9996], ["Al", 0.0233, 0.8173, 0.66], ["O", 0.4175, 0.0294, 0.3353], ["O", 0.6891, 0.8382, 0.2492], ["O", 0.8009, 0.5866, 0.9657], ["O", 0.1189, 0.5526, 0.8488], ["O", 0.6033, 0.6922, 0.9062], ["O", 0.5714, 0.6737, 0.2201], ["O", 0.9913, 0.581, 0.0476], ["O", 0.8479, 0.7093, 0.1253], ["O", 0.2611, 0.2332, 0.0016], ["O", 0.8839, 0.2216, 0.045], ["O", 0.3305, 0.8722, 0.5026], ["O", 0.0028, 0.0398, 0.3942], ["O", 0.4617, 0.0597, 0.7858], ["P", 0.7801, 0.4987, 0.4302], ["O", 0.8605, 0.0562, 0.8592], ["O", 0.8906, 0.9357, 0.223], ["P", 0.8477, 0.003, 0.5842], ["P", 0.2789, 0.8354, 0.6117], ["O", 0.4353, 0.6212, 0.8098], ["O", 0.635, 0.0489, 0.8875], ["O", 0.241, 0.315, 0.5552], ["O", 0.0686, 0.3029, 0.077], ["O", 0.927, 0.7428, 0.9401], ["O", 0.5105, 0.517, 0.965], ["O", 0.696, 0.4433, 0.8034], ["O", 0.5762, 0.7541, 0.679], ["O", 0.8111, 0.966, 0.4703], ["O", 0.25, 0.0447, 0.2182], ["O", 0.921, 0.1124, 0.569], ["O", 0.7394, 0.6417, 0.7307], ["O", 0.4671, 0.1103, 0.9876], ["Al", 0.1817, 0.3585, 0.0117], ["Al", 0.1761, 0.1939, 0.8786], ["O", 0.9588, 0.7445, 0.5401], ["O", 0.9354, 0.3041, 0.2246], ["O", 0.4811, 0.9169, 0.9305], ["O", 0.292, 0.8521, 0.2825], ["Al", 0.3946, 0.2117, 0.0529], ["O", 0.8772, 0.755, 0.3541], ["Al", 0.7399, 0.9991, 0.8025], ["Al", 0.3928, 0.8927, 0.3795], ["P", 0.017, 0.1302, 0.4798], ["Al", 0.7887, 0.5479, 0.8256], ["O", 0.5235, 0.5905, 0.5805], ["O", 0.7518, 0.7219, 0.5146], ["O", 0.3128, 0.9118, 0.7034], ["O", 0.2372, 0.1097, 0.7921], ["Al", 0.865, 0.0218, 0.3445], ["O", 0.5053, 0.4921, 0.3597], ["O", 0.7539, 0.0343, 0.6591], ["P", 0.6758, 0.3299, 0.8528], ["Al", 0.3387, 0.0546, 0.7117], ["O", 0.5812, 0.2685, 0.8146]]}, "structure_after_r2scan": {"lattice_angstrom": [[12.212, 0.029, 0.16], [0.029, 12.424, -0.291], [0.16, -0.291, 12.034]], "sites_fractional": [["Al", 0.874, 0.2653, 0.3631], ["O", 0.1194, 0.9071, 0.1868], ["O", 0.8093, 0.2788, 0.8551], ["O", 0.7244, 0.5312, 0.3171], ["O", 0.318, 0.4987, 0.5311], ["O", 0.3021, 0.8942, 0.0814], ["Al", 0.6627, 0.7553, 0.7954], ["Al", 0.1806, 0.4297, 0.7736], ["O", 0.3146, 0.4243, 0.7255], ["P", 0.5745, 0.8, 0.2471], ["O", 0.147, 0.7311, 0.984], ["O", 0.2783, 0.1839, 0.3702], ["P", 0.5523, 0.4224, 0.0266], ["P", 0.2415, 0.923, 0.1906], ["O", 0.393, 0.1902, 0.1942], ["O", 0.7437, 0.8593, 0.826], ["O", 0.5856, 0.4727, 0.1352], ["P", 0.9748, 0.2326, 0.1346], ["O", 0.9324, 0.9256, 0.644], ["O", 0.1523, 0.8326, 0.5887], ["Al", 0.8273, 0.8046, 0.2328], ["Al", 0.0508, 0.8102, 0.9297], ["O", 0.0172, 0.1196, 0.1624], ["O", 0.9865, 0.2458, 0.4526], ["Al", 0.4477, 0.685, 0.6771], ["Al", 0.4302, 0.8384, 0.0389], ["O", 0.2014, 0.4924, 0.0406], ["O", 0.5126, 0.8339, 0.3555], ["O", 0.047, 0.8797, 0.8026], ["O", 0.3546, 0.0943, 0.572], ["O", 0.145, 0.3344, 0.8682], ["O", 0.4556, 0.3721, 0.5692], ["O", 0.464, 0.3386, 0.0351], ["O", 0.0975, 0.4802, 0.6661], ["P", 0.4874, 0.6342, 0.9175], ["P", 0.3347, 0.3981, 0.5989], ["O", 0.6578, 0.3738, 0.9701], ["O", 0.1245, 0.1304, 0.5438], ["O", 0.8761, 0.5762, 0.4457], ["Al", 0.2612, 0.1751, 0.518], ["Al", 0.1236, 0.5964, 0.996], ["O", 0.6983, 0.5165, 0.5268], ["P", 0.3411, 0.1195, 0.2799], ["O", 0.0403, 0.1389, 0.8855], ["O", 0.4179, 0.6977, 0.0049], ["O", 0.8084, 0.1456, 0.3424], ["P", 0.5084, 0.0284, 0.8945], ["Al", 0.5907, 0.5437, 0.265], ["O", 0.9261, 0.5298, 0.7695], ["O", 0.3198, 0.7292, 0.6413], ["Al", 0.0057, 0.9794, 0.1432], ["Al", 0.9966, 0.0, 0.8699], ["P", 0.0408, 0.5669, 0.7428], ["P", 0.888, 0.6541, 0.0139], ["O", 0.0483, 0.6829, 0.717], ["Al", 0.8957, 0.1854, 0.909], ["O", 0.5176, 0.85, 0.1501], ["O", 0.8148, 0.3842, 0.4181], ["P", 0.8609, 0.7051, 0.4669], ["Al", 0.6552, 0.6446, 0.5986], ["Al", 0.4633, 0.4951, 0.4907], ["O", 0.0113, 0.9394, 0.0014], ["Al", 0.025, 0.8128, 0.6576], ["O", 0.4181, 0.0382, 0.3281], ["O", 0.6912, 0.8433, 0.2529], ["O", 0.7985, 0.5875, 0.9559], ["O", 0.1169, 0.5487, 0.8475], ["O", 0.5986, 0.6875, 0.9083], ["O", 0.5767, 0.6781, 0.2298], ["O", 0.9839, 0.582, 0.0438], ["O", 0.8417, 0.7144, 0.1193], ["O", 0.2588, 0.2408, 0.0036], ["O", 0.8834, 0.215, 0.0508], ["O", 0.3358, 0.8706, 0.5039], ["O", 0.0047, 0.0468, 0.3977], ["O", 0.4694, 0.0417, 0.7781], ["P", 0.7735, 0.4984, 0.4258], ["O", 0.8613, 0.0523, 0.8658], ["O", 0.8934, 0.9345, 0.2288], ["P", 0.8525, 0.9998, 0.5919], ["P", 0.2745, 0.8392, 0.6099], ["O", 0.4304, 0.6237, 0.8074], ["O", 0.6318, 0.0466, 0.8955], ["O", 0.2539, 0.3083, 0.5698], ["O", 0.065, 0.2989, 0.0826], ["O", 0.9274, 0.7368, 0.9314], ["O", 0.5034, 0.5129, 0.9526], ["O", 0.7134, 0.4356, 0.7868], ["O", 0.5708, 0.7578, 0.6861], ["O", 0.8185, 0.9625, 0.4754], ["O", 0.2525, 0.0504, 0.2114], ["O", 0.9208, 0.1102, 0.5821], ["O", 0.7313, 0.6417, 0.7269], ["O", 0.4527, 0.1066, 0.9811], ["Al", 0.174, 0.3608, 0.017], ["Al", 0.1773, 0.1948, 0.8796], ["O", 0.9486, 0.74, 0.5444], ["O", 0.933, 0.2977, 0.2359], ["O", 0.4822, 0.9123, 0.9302], ["O", 0.2904, 0.8669, 0.2862], ["Al", 0.3919, 0.2167, 0.0498], ["O", 0.8765, 0.7507, 0.3525], ["Al", 0.7405, 0.9933, 0.8123], ["Al", 0.3928, 0.9082, 0.3812], ["P", 0.0149, 0.1347, 0.4901], ["Al", 0.7908, 0.5499, 0.8117], ["O", 0.5151, 0.6003, 0.5761], ["O", 0.7436, 0.7238, 0.5116], ["O", 0.2983, 0.9192, 0.705], ["O", 0.2545, 0.1265, 0.7872], ["Al", 0.8666, 0.0229, 0.3516], ["O", 0.4991, 0.496, 0.3558], ["O", 0.7553, 0.0265, 0.6688], ["P", 0.6941, 0.3282, 0.8408], ["Al", 0.3463, 0.0536, 0.7057], ["O", 0.609, 0.2579, 0.7973]]}, "run_times": ["r²SCAN and HSE06 on the channel's crystal in our DFT code (8 atoms): 85 s on 16 vCPUs (Intel Xeon).", "melt, quench and vibrations of the glass with PET-MAD, 6 runs (116 atoms): 2,844 to 3,034 s each on 4 vCPUs (AMD EPYC).", "r²SCAN relaxation of the glass in our DFT code, with no result: 338 s on 16 vCPUs (AMD EPYC).", "r²SCAN relaxation of the glass in our DFT code, 5 runs (116 atoms): 113 to 223 s each on 16 vCPUs (AMD EPYC).", "levels of the glass in our DFT code, once with HSE06 and twice with dielectric-dependent PBE0, 5 runs (116 atoms): 289 to 526 s each on 16 vCPUs (AMD EPYC, Intel Xeon).", "melt and quench of the insulator on the channel with PET-MAD, 10 runs (245 atoms): 583 to 2,730 s each on 16 vCPUs (AMD EPYC, Intel Xeon).", "r²SCAN relaxation of the stack in our DFT code, 10 runs (245 atoms): 222 to 728 s each on 16 vCPUs (AMD EPYC, Intel Xeon)."]}